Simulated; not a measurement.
{"formula": "Sr2YbSbBr3", "space_group": "P4/mmm", "property": "refractive index and optical absorption", "method": {"name": "r²SCAN+rVV10 by independent particles, moved to HSE06's gap, without excitons, local fields, phonons or spin–orbit coupling", "program": "dft", "known_error": "We have no test on compounds of ytterbium, and in our tests on 54 other crystals with direct gaps over 1.2 eV, it missed the refractive index measured below the gap by 3% on average."}, "notes": ["The onsets share the error of HSE06's gap. In our tests on two compounds of divalent ytterbium, HSE06's gap without spin–orbit coupling was 0.3 and 0.85 eV narrower than the measured one.", "HSE06 puts ytterbium's filled 4f levels too high, so a gap that starts from them is too narrow, and far too narrow with the coupling.", "The remaining notes are on the crystal's structure and ground state.", "r²SCAN binds trivalent Yb too weakly, by about 0.6 eV for each Yb atom beyond its usual error, and divalent YbCl₂ by 0.4, in our tests against measurement.", "r²SCAN puts ytterbium's filled 4f states too high, so the real gap may be much wider than r²SCAN's.", "The ground state's two gaps alone don't show whether spin–orbit coupling has inverted the bands.", "With spin–orbit coupling a gap in r²SCAN+rVV10 is usually too narrow, unless the bands are inverted, so it needn't be nearer the real one than the gap without."], "caution": "Some of these results are doubtful; see the notes after them.", "values": {"refractive_index_at_long_wavelengths": 2.12, "electronic_permittivity": 4.5, "refractive_index_at_589_nm": 2.54, "refractive_index_at_589_nm_by_polarisation": {"across c": 2.41, "along c": 2.8}, "birefringence_at_long_wavelengths": 0.137, "birefringence_at_589_nm": 0.383, "abbe_number": null, "onset_of_direct_absorption_at_1_per_μm_eV": 2.0, "onset_above_band_gap_eV": 0.0, "onset_of_direct_absorption_at_10_per_μm_eV": 2.14, "direct_absorption_at_589_nm_per_μm": 8.9, "efficiency_of_an_ideal_solar_cell_0.5_μm_thick_by_direct_absorption_percent": 22.8}, "structure": {"cell": {"a": 6.323, "c": 6.17}, "sites": [["Sr", "2e", 0, 0.5, 0.5], ["Yb", "1a", 0, 0, 0], ["Sb", "1b", 0, 0, 0.5], ["Br", "1d", 0.5, 0.5, 0.5], ["Br", "2f", 0, 0.5, 0]], "relaxed_in": "r²SCAN+rVV10", "starting_structure": "a calculated one from the Open Quantum Materials Database"}, "ground_state": {"method": "r²SCAN+rVV10", "program": "dft", "energy_above_hull_meV_per_atom": 73, "magnetic_order": "none"}, "notes_on_the_results": {"notes": ["The shift to HSE06's gap, of 1.57 eV, is probably set by d or f levels. It would then be false for the other transitions, and this spectrum far from the real one.", "Every transition is moved up by 1.57 eV, which makes the least direct gap 2.00 eV, as in HSE06. That is also its band gap.", "The transition across r²SCAN+rVV10's least direct gap, at Γ, is weak: its Kane energy 2|p|²/m is 0.20 eV, as a mean over polarisations (0.13 across c and 0.34 along c). Several states lie at each end, and the Kane energy is summed over those at one end. The first transition at that point whose mean Kane energy is 1 eV or more lies 1.37 eV higher.", "The polarisations' onsets lie close together: their spread, from where one reaches 1 per μm to where all do, is 0.01 eV.", "Up to 9 eV, the mean ε₂, smoothed by 0.1 eV, has peaks of 2.3 at 2.3 eV, 4.1 at 6.6 eV and 3.9 at 7.7 eV.", "Light of 589 nm lies above the direct gap, so the index there is the real part of a complex one, which we haven't tested and which can change fast with the wavelength. The mean index doesn't rise from 656 nm to 486, where it is 2.41 and 2.03, so it has no Abbe number.", "Sunlight (AM1.5G) offers 14.6 mA/cm² above the band gap of 2.00 eV, of which a film 500 nm thick on a mirror, with no reflection at its front, absorbs 14.6. With only the radiative loss of a perfect absorber with that gap, a film's efficiency would be 22.8%. That is as uncertain as the absorption near the edge.", "The shift exceeds the gap that it corrects, so the strength of the absorption near the edge is uncertain. If p, d or f levels of Sb form a band edge, spin–orbit coupling mixes them, which can brighten a weak or forbidden transition, though not one that parity forbids. r²SCAN+rVV10 misplaces the f levels of Yb, so the transitions from or to them are unreliable.", "Spin–orbit coupling, which is left out, narrows the least direct gap by 0.29 eV, and may move the onsets by as much. The absorption at 589 nm could then be much stronger."]}, "run_times": {"this_property": ["HSE06 single point with band energies (7 atoms, 54 k-points, bands at 4 k-points): 72 s on 16 vCPUs (Intel Xeon).", "r²SCAN+rVV10 single point with independent-particle optics (7 atoms, 128 k-points, 98 bands, k·p interpolation between the k-points): 51 s on 4 vCPUs (Intel Xeon).", "r²SCAN+rVV10 single point with independent-particle optics (7 atoms, 128 k-points, 1 k-point for the optics, 26 empty bands): 27 s on 4 vCPUs (Intel Xeon).", "Together these used 24 vCPU-minutes."]}}